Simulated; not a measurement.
{"formula": "RbNaIn2Br8", "space_group": "I-4m2", "property": "effective masses", "method": {"name": "r²SCAN+rVV10 without spin–orbit coupling or phonons, as the bare bands' conductivity masses, averaged over each edge's carriers at 300 K", "program": "The DFT code and BoltzTraP2 26.3.1", "known_error": "We have no test on bands as narrow as its holes', whose masses depend strongly on the functional, and whose real carriers often hop as small polarons, while in our tests the electrons' masses of 12 semiconductors were 8% off HSE06's."}, "notes": ["A carrier's mass is the harmonic mean over directions.", "The distance to the next band is the least at one k-point, among the states within 0.1 eV of the edge.", "Spin–orbit coupling on its heavy atoms can change the masses markedly.", "The remaining notes are on the crystal's structure and ground state.", "The gap of a halide in r²SCAN+rVV10 is typically 25 to 35% too narrow, by our tests."], "values": {"electron_mass_mₑ": 0.43, "electron_masses_by_direction_mₑ": {"in the ab plane": 0.52, "along c": 0.32}, "electron_density_of_states_mass_mₑ": 0.43, "effective_density_of_conduction_states_at_300_K_per_cm3": 7e+18, "conduction_bottom_at": "Γ", "distance_to_the_next_conduction_band_eV": 0.96, "hole_mass_mₑ": 5.1, "hole_masses_by_direction_mₑ": {"in the ab plane": 9.0, "along c": 2.7}, "hole_density_of_states_mass_mₑ": 13, "effective_density_of_valence_states_at_300_K_per_cm3": 1.2e+21, "valence_top_at": "Γ", "distance_to_the_next_valence_band_eV": 0.0}, "structure": {"cell": {"a": 10.395, "c": 8.63}, "sites": [["Rb", "2a", 0, 0, 0], ["Na", "2c", 0, 0.5, 0.25], ["In", "2b", 0, 0, 0.5], ["In", "2d", 0, 0.5, 0.75], ["Br", "8i", 0.1955, 0, 0.6725], ["Br", "8i", 0.3178, 0, 0.0587]], "relaxed_in": "r²SCAN+rVV10", "starting_structure": "a calculated one from the Alexandria database"}, "ground_state": {"method": "r²SCAN+rVV10", "program": "dft", "energy_above_hull_meV_per_atom": 84, "magnetic_order": "none"}, "notes_on_the_results": {"notes": ["The interpolation failed our checks on a uniform k-mesh of 125 points, so these masses are from one of 343, with any finer points near the band edges."]}, "run_times": {"this_property": ["r²SCAN+rVV10 single point with band energies, 3 runs (12 atoms, 3×3×3 k-mesh): from 11 s (bands at 1 k-point) to 21 s (bands at 18 k-points) on 4 vCPUs (Intel Xeon), summing to 52 s.", "r²SCAN+rVV10 single point with band energies, 11 runs (12 atoms, 3×3×3 k-mesh): from 15 s (bands at 66 k-points) to 1.8 min (bands at 696 k-points) on 16 vCPUs (Intel Xeon), summing to 7.2 min.", "BoltzTraP2, band interpolation and Boltzmann transport, 2 runs (12 atoms, 13 bands): 8 s (315 irreducible k-points) and 49 s (1,417 irreducible k-points) on 4 vCPUs (AMD EPYC).", "Together these used 2.0 vCPU-hours."]}}